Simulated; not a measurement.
{"formula": "K2GaI5", "space_group": "I4mm", "property": "electric field gradients and quadrupole couplings", "method": {"name": "r²SCAN+rVV10", "program": "dft", "known_error": "In our tests on 74 crystals, 83 quadrupole couplings of various elements lay typically 10% from the measured ones, and within 25% four times in five, though small ones can be far off."}, "notes": ["The gradients are for atoms at rest. Vzz is the tensor's principal value of largest size. A coupling is the size of eQVzz/h, for the isotope's tabulated quadrupole moment Q (Stone, IAEA, INDC(NDS)-0833, 2021). A site's number counts its element's sites in the structure's order.", "Spin–orbit coupling is left out, which can move the gradients at and beside I. In our tests it moved some heavy elements' by next to nothing, and Bi's in Bi₂Se₃ by over half.", "The remaining notes are on the crystal's structure and ground state.", "The gap of a halide in r²SCAN+rVV10 is typically 25 to 35% too narrow, by our tests.", "With spin–orbit coupling a gap in r²SCAN+rVV10 is usually too narrow, so it needn't be nearer the real one than the gap without."], "values": {"sites": {"K": {"Vzz_1e21_V_per_m2": 0.044, "asymmetry": 0.68, "isotope": "39K", "quadrupole_coupling_size_MHz": 0.064, "highest_NQR_line_MHz": 0.034}, "Ga": {"Vzz_1e21_V_per_m2": 1.21, "asymmetry": 0.0, "isotope": "69Ga", "quadrupole_coupling_size_MHz": 5.0, "highest_NQR_line_MHz": 2.5}, "I1": {"Vzz_1e21_V_per_m2": 53.2, "asymmetry": 0.0, "Vzz_axis": "along c (towards a neighbouring Ga)", "isotope": "127I", "quadrupole_coupling_size_MHz": 884, "highest_NQR_line_MHz": 265}, "I2": {"Vzz_1e21_V_per_m2": 39.6, "asymmetry": 0.04, "Vzz_axis": "towards a neighbouring Ga", "isotope": "127I", "quadrupole_coupling_size_MHz": 659, "highest_NQR_line_MHz": 198}}}, "structure": {"cell": {"a": 8.545, "c": 9.414}, "sites": [["K", "4b", 0, 0.5, 0], ["Ga", "2a", 0, 0, 0.1971], ["I", "2a", 0, 0, 0.9257], ["I", "8c", 0.2221, 0.2221, 0.2569]], "relaxed_in": "r²SCAN+rVV10", "starting_structure": "a guess, made by putting other elements into a known structure and scaling its cell"}, "ground_state": {"method": "r²SCAN+rVV10", "program": "dft", "energy_above_hull_meV_per_atom": 130, "magnetic_order": "none"}, "notes_on_the_results": {"notes": ["By Löwdin's projections, I1's p orbital along the axis of Vzz holds 1.49 electrons, and the two across it 1.89 each on average; I2's p orbital along the axis of Vzz holds 1.56 electrons, and the two across it 1.92 each on average. These counts move charge from anions to cations, so they compare only between sites with like neighbours, and to about 0.03 electron. In our tests such counts followed large changes of a gradient, but not always those of about 10%."]}, "run_times": {"this_property": ["r²SCAN+rVV10 single point with electric field gradients (8 atoms, 5×5×5 k-mesh): 31 s on 4 vCPUs (Intel Xeon).", "r²SCAN+rVV10 single point (8 atoms, 5×5×5 k-mesh): 37 s on 4 vCPUs (Intel Xeon).", "Together these used 4.5 vCPU-minutes."]}}